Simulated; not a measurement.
{"formula": "SrZnBiF", "space_group": "P4/nmm", "property": "relaxed structure and formation energy", "method": {"name": "r²SCAN", "program": "our DFT code", "known_error": "On compounds other than oxides and halides in our tests, it missed measured formation enthalpies by 0.06 eV per atom and volumes by 1.6% on average. Its competing phases and elements may have used one too. Put on one zero, their energies agreed within 0.13 meV per atom in nine of ten, but about one magnetic run in fifty ended in another state."}, "notes": ["A learned potential took the relaxation's first steps, and DFT finished it. No distortion of lower symmetry was looked for, except any that an order of spins or orbitals brings, so the crystal may be unstable against one.", "The values with spin–orbit coupling rest on a further run, with no atom moved. All the others leave it out. In our tests on six compounds, our DFT code and VASP differed by 0.01 eV per atom on average in the coupling's effect on the formation energy.", "The hull is built from a list of measured and predicted phases of these elements, in the same method. Most of those were relaxed by a learned potential and then loosely by DFT, which in a few left the potential's cell as it was.", "Without spin–orbit coupling, which lowers free atoms of Tl, Pb, Bi and Po, the cohesive energy is too high.", "Our list of phases has no other structure of this formula, so none was compared.", "Without spin–orbit coupling, the gap in r²SCAN of a compound of Pb, Bi or Po can be far wider than the real one, as it is in PbTe and Bi₂Te₃.", "With spin–orbit coupling a gap in r²SCAN is usually too narrow, so it needn't be nearer the real one than the gap without."], "caution": "Some of these results are doubtful; see the notes after them.", "values": {"formation_energy_eV_per_atom": -1.859, "energy_above_hull_meV_per_atom": 14, "cohesive_energy_eV_per_atom": 3.47, "band_gap_eV": 0.1, "gap_is_direct": true, "least_direct_gap_eV": 0.1, "density_g_per_cm3": 6.94, "volume_Å3_per_atom": 22.79, "magnetic_order": "none", "formation_energy_with_spin_orbit_eV_per_atom": -1.842, "band_gap_with_spin_orbit_eV": 0.0, "dimensions_of_bonding": 3, "is_polar": false, "nearest_neighbours_Å": {"Sr–F": 2.53, "Zn–Bi": 2.8}, "neighbours": {"Sr": "4 F at 2.53 Å and 4 Bi at 3.55 Å", "Zn": "4 Bi at 2.80 Å and 4 Zn at 3.09 Å", "Bi": "4 Zn at 2.80 Å and 4 Sr at 3.55 Å", "F": "4 Sr at 2.53 Å [FSr₄ tetrahedron, angles 105 to 119°]"}, "lowest_mixture_of_other_formulas": [{"formula": "SrF2", "space_group": "Fm-3m", "share_of_atoms": 0.375, "formation_energy_eV_per_atom": -4.24, "structure_is_from": "the Materials Project"}, {"formula": "Sr2ZnBi2", "space_group": "Ibam", "share_of_atoms": 0.274, "formation_energy_eV_per_atom": -0.863, "structure_is_by_analogy": true}, {"formula": "Sr4Zn51", "space_group": "R-3", "share_of_atoms": 0.21, "formation_energy_eV_per_atom": -0.219, "structure_is_from": "the Materials Project"}, {"formula": "Bi", "share_of_atoms": 0.14}], "energy_above_that_mixture_meV_per_atom": 14}, "structure": {"origin_choice": 2, "cell": {"a": 4.367, "c": 9.564}, "sites": [["Sr", "2c", 0.25, 0.25, 0.3663], ["Zn", "2a", 0.75, 0.25, 0], ["Bi", "2c", 0.25, 0.25, 0.8165], ["F", "2b", 0.75, 0.25, 0.5]], "relaxed_in": "r²SCAN", "before_relaxation": {"source": "a calculated one from the Alexandria database", "space_group": "P4/nmm", "origin_choice": 2, "cell": {"a": 4.425, "c": 9.664}, "sites": [["Sr", "2c", 0.25, 0.25, 0.3659], ["Zn", "2a", 0.75, 0.25, 0], ["Bi", "2c", 0.25, 0.25, 0.8156], ["F", "2b", 0.75, 0.25, 0.5]]}}, "notes_on_the_results": {"notes": ["With a gap as narrow as this crystal's, r²SCAN can put the wrong valley lowest, as it does in Ge.", "In a separate calculation of its elastic constants at 0 K, a strain lowered the structure's energy, so it came out mechanically unstable. These values are for it undistorted.", "The formation energy is relative to fcc Sr (ferromagnetic in r²SCAN, unlike the real metal; the moments lower it by about 8 meV per atom), hcp Zn, rhombohedral Bi and F₂ molecules.", "No moments survive from a start with parallel spins.", "The band gap is direct, at Γ.", "With spin–orbit coupling it has no gap, as the valence and conduction bands touch."]}, "run_times": {"relaxation_and_ground_state": ["The learned potential PET-MAD, first guess at the structure, which DFT may not use (8 atoms): 15 s on 4 vCPUs (AMD EPYC).", "Our DFT code, r²SCAN single point, 6 runs (8 atoms): from 6 s (64 k-points, light settings) to 12 s (256 k-points) on 4 vCPUs (AMD EPYC), summing to 54 s.", "Our DFT code, r²SCAN relaxation (8 atoms, 100 k-points, 7 steps): 15 s on 4 vCPUs (AMD EPYC).", "Our DFT code, r²SCAN single point with band energies, 6 runs (8 atoms, 128 k-points): from 9 s (bands at 6 k-points) to 15 s (bands at 72 k-points) on 4 vCPUs (AMD EPYC), summing to 62 s.", "Our DFT code, r²SCAN+SOC single point with band energies (8 atoms, 64 k-points, bands at 10 k-points): 16 s on 4 vCPUs (AMD EPYC).", "Our DFT code, r²SCAN+SOC single point with band energies (8 atoms, 64 k-points, with a search for the band edges over many further k-points): 26 s on 16 vCPUs (AMD EPYC).", "Together these used 18 vCPU-minutes."]}}